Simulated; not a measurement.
{"formula": "Zr3N2", "space_group": "Immm", "property": "Raman spectrum", "method": {"name": "harmonic modes at Γ, from force constants by perturbation theory in r²SCAN", "program": "The DFT code, with our own scripts for the modes and their symmetries", "known_error": "In our tests on 8 metals, half of 23 measured Raman lines were met within 2.1%, but three were 13 to 15% off."}, "notes": ["Only a few kinds of bond are examined in naming a mode's motion, so it may also stretch others.", "The lines' areas aren't calculated.", "The k-points can move a metal's low modes far: in our tests a denser mesh raised one by half in one metal, and made a large imaginary one real in another."], "caution": "Some of these results are doubtful; see the notes after them.", "structure": {"cell": {"a": 3.277, "b": 4.512, "c": 9.909}, "sites": [["Zr", "2a", 0, 0, 0], ["Zr", "4i", 0, 0, 0.3195], ["N", "4j", 0.5, 0, 0.1632]], "relaxed_in": "r²SCAN", "starting_structure": "a calculated one from the Open Quantum Materials Database"}, "values": {"lines_allowed_by_symmetry": 6, "strongest_line_cm-1": null, "strongest_line_percent_of_area": null, "strongest_line_efficiency_1e-9_per_cm_per_sr": null, "total_efficiency_1e-9_per_cm_per_sr": null, "lines": [{"frequency_cm-1": 193, "symmetry": "Ag", "kinetic_energy_and_motion": "Zr 97%"}, {"frequency_cm-1": 205, "symmetry": "B2g", "kinetic_energy_and_motion": "Zr 100%"}, {"frequency_cm-1": 223, "symmetry": "B3g", "kinetic_energy_and_motion": "Zr 89%"}, {"frequency_cm-1": 472, "symmetry": "B3g", "kinetic_energy_and_motion": "N 89%; stretches Zr–N"}, {"frequency_cm-1": 485, "symmetry": "Ag", "kinetic_energy_and_motion": "N 97%; stretches Zr–N"}, {"frequency_cm-1": 518, "symmetry": "B2g", "kinetic_energy_and_motion": "N 100%; stretches Zr–N"}], "optical_modes_by_where_symmetry_allows_them": {"Raman": "2Ag + 2B2g + 2B3g", "infrared": "2B1u + 2B2u + 2B3u"}}, "ground_state": {"method": "r²SCAN", "program": "dft", "energy_above_hull_meV_per_atom": 9, "magnetic_order": "none"}, "notes_on_the_results": {"notes": ["In r²SCAN the crystal has no gap, so any laser would be in resonance.", "A separate calculation of its harmonic spectrum, by frozen waves, found no imaginary mode at its own wavevectors."]}, "run_times": {"this_property": ["r²SCAN DFPT Γ-point phonons with their ground state (5 atoms, 1,125 k-points): 6.1 min on 16 vCPUs (Intel Xeon)."]}}